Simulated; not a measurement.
{"formula": "HgGa4P4Se", "space_group": "R3m", "property": "point defect", "of": {"defect": "Li on Hg's site"}, "method": {"name": "DD-RSH-CAM supercell at one k-point, with the atoms held where r²SCAN left them after a search in PBEsol, and corrected for its size", "program": "VASP 6.6.1, with our DFT code for the band gap and the permittivities, and pydefect 0.10.1 for the correction", "known_error": "Four deep acceptors' levels were 0.4 to 1.2 eV deeper than measured."}, "notes": ["Charges from +1 to −1 were calculated, in a supercell of 70 atoms whose images lie 10.3 Å apart. There, at one mean-value k-point, away from Γ, VASP relaxed eight defect structures with PBEsol, and then, with r²SCAN, the best at each charge that the defect held. A relaxation stops, often at its first step in the second functional, once it is predicted to gain under 4 meV more in the first or 8 meV in the second, and that gain is counted. One that runs out of steps may have up to 50 meV left. The size correction (after Kumagai and Oba) uses a static permittivity of 12.9 to 14.5 by axis.", "Only the nearest neighbours are listed, so longer bonds may be left out.", "A shallow level's depth isn't the hybrid's own, since the model takes its mass and permittivity from the study in r²SCAN.", "The remaining notes are on the crystal's structure and ground state.", "With spin–orbit coupling a gap in r²SCAN is usually too narrow, so it needn't be nearer the real one than the gap without."], "caution": "Some of these results are doubtful; see the notes after them.", "values": {"host_band_gap_eV": 1.75, "stable_charges": [0, -1], "transition_levels": [{"charges": "0/-1", "above_valence_band_eV": 0.05, "below_conduction_band_eV": 1.7, "kind": "shallow acceptor"}]}, "structure": {"cell": {"a": 3.904, "c": 49.27}, "sites": [["Hg", "3a", 0, 0, 0], ["Ga", "3a", 0, 0, 0.1919], ["Ga", "3a", 0, 0, 0.398], ["Ga", "3a", 0, 0, 0.5885], ["Ga", "3a", 0, 0, 0.795], ["P", "3a", 0, 0, 0.0494], ["P", "3a", 0, 0, 0.2399], ["P", "3a", 0, 0, 0.4461], ["P", "3a", 0, 0, 0.843], ["Se", "3a", 0, 0, 0.6374]], "relaxed_in": "r²SCAN", "starting_structure": "a calculated one, made by putting other elements into a structure from the Materials Project or the Crystallography Open Database and relaxing it with the learned potential PET-OMat"}, "ground_state": {"method": "r²SCAN", "program": "our DFT code", "energy_above_hull_meV_per_atom": 29, "magnetic_order": "none"}, "notes_on_the_results": {"notes": ["VASP then ran DD-RSH-CAM on two of the defect's structures and on the perfect cell, with the atoms held. Those are the states that were stable in r²SCAN or might become so, and the hybrid hasn't tested any other charge. The valence-band top is the perfect cell's highest level, moved by r²SCAN's step from its k-point to the true top, and the gap of 1.8 eV is DD-RSH-CAM's by our DFT code. These values leave out spin–orbit coupling, which narrows the ground state's gap by 0.11 eV. DD-RSH-CAM's share of exact exchange falls from 100% at short range to 10% at long range, which is the inverse of the crystal's electronic permittivity, and is half way between at 0.4 Å.", "As the Fermi level rises through the gap, the defect's charge goes from 0 to −1. (0/−1) is shallow: no deeper state of its hole was found, and a hydrogen-like model with a calculated band mass of 0.76 free-electron masses binds it by roughly 0.053 eV. No positive state was found to be stable in the gap.", "Counting from the valence-band top, the study from r²SCAN's energies, in HSE06's gap of 1.6 eV, has (0/−1) shallow, about 0.053 eV from the valence-band top by a hydrogen-like model.", "At a charge of −1, it has 3 Se at 2.44 Å and 1 P at 2.47 Å, where Hg had 1 P at 2.43 Å and 3 Se at 2.68 Å.", "In DD-RSH-CAM some of the charge is in a band at a charge of 0, so that state is left out.", "These further numbers aren't settled. A state at a charge of 0 isn't counted, since some of the charge is in a band. If it is counted, then by DD-RSH-CAM's own states, at 0 and −1, (0/−1) lies 0.23 eV above the valence-band top. The energy of so spread a hole depends on the cell. At its one k-point, the perfect crystal's highest filled level lies 0.10 eV below the valence-band top, and the hole gains up to 0.16 eV by exchange with itself.", "The remaining notes are on the crystal's structure and ground state.", "Without spin–orbit coupling, a narrow gap in r²SCAN of a compound of Sb, Te, Hg or Tl can be too wide as well as too narrow."]}, "run_times": {"this_property": ["Our DFT code, r²SCAN DFPT permittivity and Born charges with their ground state (10 atoms, 128 k-points, 1,024-point k-mesh for the density and further k-points of its own for the field's response): 1.9 min on 16 vCPUs (AMD EPYC).", "Our DFT code, RPA@r²SCAN dielectric matrix at one q-point with its ground state (10 atoms, 4 k-points, 904 empty bands, 150 eV screening cutoff): 10 s on 16 vCPUs (AMD EPYC).", "Our DFT code, DD-RSH-CAM single point (10 atoms, 100 k-points): 30 min on 16 vCPUs (AMD EPYC).", "Our DFT code, DD-RSH-CAM's screened stand-in single point with band energies (10 atoms, 100 k-points, bands at 2 k-points): 37 min on 16 vCPUs (AMD EPYC).", "Our DFT code, r²SCAN single point (10 atoms, 49 k-points): 11 s on 4 vCPUs (AMD EPYC).", "Our DFT code, HSE06 single point with band energies (10 atoms, 100 k-points, bands at 2 k-points): 40 min on 16 vCPUs (AMD EPYC).", "Our DFT code, r²SCAN single point with band energies (10 atoms, 121 k-points, bands at 4 k-points): 13 s on 4 vCPUs (AMD EPYC).", "Our DFT code, r²SCAN DFPT Γ-point phonons, permittivity and Born charges with their ground state (10 atoms, 128 k-points, 1,024-point k-mesh for the density and further k-points of its own for the field's response): 2.3 min on 16 vCPUs (AMD EPYC).", "pydefect, finite-size charge corrections, 8 runs: 2 to 3 s each on 4 vCPUs, summing to 21 s.", "Its runs, timed or not, include those on the perfect crystal, and the semilocal search for the defect's structures."]}}